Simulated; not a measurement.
{"formula": "Hf2ZrNi2", "space_group": "P4/mbm", "property": "Bader charges", "method": {"name": "r²SCAN, with Bader's analysis of the density", "program": "our DFT code", "known_error": "In our tests on over 100 crystals, our DFT code's and VASP's mean charges of an element differed by 0.01 e in the median, and by about 0.3 e at most, in perchlorates, where our DFT code's match a calculation with all the electrons."}, "notes": ["A Bader charge is not an oxidation state: in a salt it's usually smaller, and in an alloy it also counts how the atoms share the space.", "Our own script averages the atoms' charges, and gives any maximum of the density on a bond between two like atoms of a non-metal or metalloid to those atoms.", "Electrons between the atoms, as in an electride, count as an atom's unless the density has a maximum there.", "The values leave out spin–orbit coupling."], "structure": {"cell": {"a": 7.3, "c": 3.255}, "sites": [["Hf", "4g", 0.1641, 0.6641, 0], ["Zr", "2b", 0, 0, 0.5], ["Ni", "4h", 0.3752, 0.8752, 0.5]], "relaxed_in": "r²SCAN", "starting_structure": "a calculated one from the Alexandria database"}, "values": {"mean_charges_e": {"Hf": 1.26, "Zr": 0.78, "Ni": -1.65}, "mean_basin_volumes_Å3": {"Hf": 15.4, "Zr": 18.2, "Ni": 18.8}}, "ground_state": {"method": "r²SCAN", "program": "our DFT code", "energy_above_hull_meV_per_atom": 66, "magnetic_order": "none"}, "run_times": {"this_property": ["Our DFT code, r²SCAN single point with Bader charges (10 atoms, 500 k-points): 60 s on 4 vCPUs (Intel Xeon)."]}}